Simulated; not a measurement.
{"formula": "Mg3Ni2Rh", "space_group": "P-3m1", "property": "Bader charges", "method": {"name": "r²SCAN, with Bader's analysis of the density", "program": "our DFT code", "known_error": "In our tests on over 100 crystals, our DFT code's and VASP's mean charges of an element differed by 0.01 e in the median, and by about 0.3 e at most, in perchlorates, where our DFT code's match a calculation with all the electrons."}, "notes": ["Sites are numbered by element in the order of the structure's list, and are given only where an element's atoms differ by 0.05 e or more.", "A Bader charge is not an oxidation state: in a salt it's usually smaller, and in an alloy it also counts how the atoms share the space.", "Our own script averages the atoms' charges, and gives any maximum of the density on a bond between two like atoms of a non-metal or metalloid to those atoms.", "Electrons between the atoms, as in an electride, count as an atom's unless the density has a maximum there."], "values": {"mean_charges_e": {"Mg": 1.57, "Ni": -1.33, "Rh": -2.04}, "charges_of_unlike_sites_e": {"Ni1": -1.54, "Ni2": -1.14, "Ni3": -1.33}, "mean_basin_volumes_Å3": {"Mg": 5.2, "Ni": 20.8, "Rh": 26.6}}, "structure": {"cell": {"a": 4.296, "c": 10.513}, "sites": [["Mg", "2c", 0, 0, 0.2485], ["Mg", "2d", "1/3", "2/3", 0.082], ["Mg", "2d", "1/3", "2/3", 0.5834], ["Ni", "1a", 0, 0, 0], ["Ni", "1b", 0, 0, 0.5], ["Ni", "2d", "1/3", "2/3", 0.8357], ["Rh", "2d", "1/3", "2/3", 0.3317]], "relaxed_in": "r²SCAN", "starting_structure": "a calculated one from the Alexandria database"}, "ground_state": {"method": "r²SCAN", "program": "our DFT code", "energy_above_hull_meV_per_atom": 48, "magnetic_order": "none"}, "run_times": {"this_property": ["Our DFT code, r²SCAN single point with Bader charges (12 atoms, 576 k-points): 34 s on 4 vCPUs (AMD EPYC)."]}}